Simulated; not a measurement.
{"formula": "BaO", "space_group": "Fm-3m", "property": "Seebeck coefficient against doping and temperature", "of": {"carriers": "electrons"}, "method": {"name": "Boltzmann equation at a constant relaxation time, on HSE06's bands with spin–orbit coupling, as our own script fitted them to its levels and r²SCAN's", "program": "The DFT code and BoltzTraP2 26.3.1", "known_error": "In our only tests with gaps over 1 eV in r²SCAN, on three oxides and TiCoSb, whose gaps reach 2.2 eV, it fell short of all 14 measured coefficients, typically by a third."}, "notes": ["BoltzTraP2 interpolated the bands from 198 k-points that symmetry leaves distinct, and misses further points near the edges by about 1 meV.", "Each mass is that of one parabolic band with as many electrons and the same conductivity or Seebeck coefficient.", "While one sign of carrier conducts, the coefficient depends on how the relaxation time changes with energy, and not on its length. The second set of values has scattering in proportion to the density of states, which in doped crystals missed measurements by more, nearly always falling short, and sometimes had the wrong sign.", "The highest power factor is sought among the dopings of 10¹⁷ to 10²¹ per cm³ that give the coefficient the carriers' own sign, and leave the Fermi level within 0.5 eV of the gap.", "Doping only moves the Fermi level in the static crystal's bands, which is crude at 10²¹ per cm³. Phonon drag and polarons are left out, and whether the crystal can be so doped or so heated isn't calculated.", "The remaining notes are on the crystal's structure and ground state.", "The gap in r²SCAN is typically 20 to 30% too narrow, by our tests."], "values": {"net_doping_per_cm3": [1e+18, 1e+19, 1e+20, 1e+21], "seebeck_coefficient_microvolt_per_K": {"300 K": [-513, -316, -137, -35], "600 K": [-602, -405, -214, -69], "900 K": [-655, -457, -263, -98]}, "seebeck_coefficient_with_scattering_by_density_of_states_microvolt_per_K": {"300 K": [-464, -270, -104, -22], "600 K": [-556, -359, -173, -46], "900 K": [-609, -411, -220, -69]}, "conductivity_over_relaxation_time_1e18_per_ohm_m_s": {"300 K": [0.056, 0.56, 5.6, 54], "600 K": [0.056, 0.56, 5.6, 54], "900 K": [0.055, 0.55, 5.5, 54]}, "fermi_level_above_the_conduction_band_bottom_eV": {"300 K": [-0.09, -0.03, 0.06, 0.31], "600 K": [-0.23, -0.11, 0.02, 0.3], "900 K": [-0.4, -0.22, -0.02, 0.29]}, "conductivity_mass_in_electron_masses": {"300 K": [0.5, 0.5, 0.5, 0.52], "600 K": [0.5, 0.5, 0.51, 0.52], "900 K": [0.51, 0.51, 0.51, 0.52]}, "seebeck_mass_in_electron_masses": {"300 K": [1.2, 1.2, 1.2, 1.2], "600 K": [1.2, 1.2, 1.2, 1.2], "900 K": [1.2, 1.2, 1.2, 1.2]}, "highest_power_factor_over_relaxation_time_1e10_W_per_m_K2_s": {"300 K": 11, "600 K": 30, "900 K": 54}, "doping_at_that_power_factor_per_cm3": {"300 K": 1e+20, "600 K": 3e+20, "900 K": 6e+20}, "seebeck_coefficient_at_that_power_factor_microvolt_per_K": {"300 K": -130, "600 K": -130, "900 K": -133}, "gap_of_these_bands_eV": 3.28}, "structure": {"cell": {"a": 5.544}, "sites": [["Ba", "4a", 0, 0, 0], ["O", "4b", 0.5, 0.5, 0.5]], "relaxed_in": "r²SCAN", "starting_structure": "a measured one from the Crystallography Open Database"}, "ground_state": {"method": "r²SCAN", "program": "dft", "energy_above_hull_meV_per_atom": 0, "magnetic_order": "none"}, "notes_on_the_results": {"notes": ["The bands are r²SCAN's, corrected by a fit to HSE06's own levels at 58 k-points. Near the edges the fit misses a point that is left out of it by about 2 meV, on average.", "The bands have a gap of 3.28 eV, against a gap of 2.34 eV in r²SCAN with spin–orbit coupling.", "Within 0.3 eV of their bottom, the conduction bands have minima at X (3 valleys). Valleys with a barrier of under 15 meV between them count as one."]}, "run_times": {"this_property": ["r²SCAN+SOC single point with band energies, 6 runs (2 atoms, 6×6×6 k-mesh): from 4 s (bands at 15 k-points) to 10 s (bands at 108 k-points) on 4 vCPUs, summing to 38 s.", "Gaussian-process model of a hybrid's correction to the bands, 3 runs: 1 to 2 s each on 4 vCPUs (Intel Xeon), summing to 4 s.", "HSE06+SOC single point with band energies, 2 runs (2 atoms, 5×5×5 k-mesh, light settings): 46 s (bands at 20 k-points) and 2.2 min (bands at 28 k-points) on 16 vCPUs (AMD EPYC).", "BoltzTraP2, band interpolation and Boltzmann transport (2 atoms, 4 bands, 198 irreducible k-points): 11 s on 4 vCPUs (Intel Xeon).", "BoltzTraP2, band interpolation and search for valleys (2 atoms, 4 bands, 198 irreducible k-points): 5 s on 4 vCPUs (Intel Xeon).", "Together these used 52 vCPU-minutes."]}}